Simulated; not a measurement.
{"formula": "MgFe2O4", "space_group": "Fd-3m", "property": "surface energy and band edges", "of": {"face": "(1 1 0)", "termination": "half a plane of O, with half a plane of Fe at 0.12 Å, half a plane of O at 0.24 Å and MgFeO2 at 1.62 Å beneath it as cut"}, "method": {"name": "r²SCAN+U (U = 2.5 eV on Fe) on a slab, with HSE06 for the band edges that are marked so", "program": "dft", "known_error": "Magnets with a gap are untested, and on ten faces of other crystals ionisation energies were on average 0.8 eV too low in r²SCAN and 0.4 eV off in HSE06, and up to 1.7 and 1.1 too low. No slab in those tests had a U."}, "notes": ["The slab was started in the crystal's magnetic order, and no other was tried at the face.", "The band edges are the crystal's own, and leave out the face's states in the gap.", "The moments are sizes, for each element's outermost atoms, however deep those lie. Each is within a sphere whose radius is about 0.4 of its atom's shortest bond, so a change in that bond at the face changes the value by that alone.", "The cut isn't flat, but goes round some atoms.", "The cut breaks 15.8 Fe–O (2.03 Å) and 3.9 Mg–O (1.98 Å) bonds per nm², for the two new faces together.", "With a U, the d or f electrons at a face may have several states, and no other was sought.", "The slab is bare and stoichiometric. A learned potential (PET-OMat) chose its cut and starting positions, from which r²SCAN+U relaxed it, with its middle held. A reconstruction may have been missed.", "The remaining notes are on the crystal's structure and ground state.", "A real form can lie above another if it is made at high pressure or temperature. DFT can also misrank two forms, as r²SCAN puts rutile above anatase, and hcp Co above bcc.", "In our tests on oxides, the gap in r²SCAN with a U missed measured ones by 0.5 eV on average, and was about as often too wide as too narrow.", "r²SCAN+U can choose the wrong magnetic order, or give one to a crystal that really has none."], "values": {"surface_energy_J_per_m2": 1.62, "ionisation_energy_eV": 6.42, "electron_affinity_eV": 4.43, "ionisation_energy_hse06_eV": 7.12, "electron_affinity_hse06_eV": 4.2, "gap_at_face_eV": 1.51, "filled_surface_states_above_valence_top_eV": 0.48, "tensile_surface_stress_averaged_over_directions_N_per_m": -0.6, "outer_atoms_move_out_from_slab_middle_A": {"O": -0.07}, "moment_within_spheres_of_topmost_atoms_μB": {"Fe": 3.57}, "their_moment_within_spheres_in_the_crystal_μB": {"Fe": 4.03}}, "structure": {"origin_choice": 2, "cell": {"a": 8.468}, "sites": [["Mg", "8a", 0.125, 0.125, 0.125], ["Fe", "16d", 0.5, 0.5, 0.5], ["O", "32e", 0.26, 0.26, 0.26]], "relaxed_in": "r²SCAN+U (U = 2.5 eV on Fe)", "starting_structure": "a calculated one from the Materials Project", "slab": {"atoms": 84, "thickness_A": 18.0, "surface_cell": {"a": 5.98, "b": 8.48, "gamma": 90.0}}}, "ground_state": {"method": "r²SCAN+U", "program": "dft", "energy_above_hull_meV_per_atom": 44, "magnetic_order": "antiferromagnetic"}, "notes_on_the_results": {"notes": ["The remaining notes are on the crystal's structure and ground state.", "The crystal lies 44 meV per atom above another structure of this formula, one from the Materials Project in space group P4_122."]}, "run_times": {"this_property": ["The learned potential PET-OMat, first guess at the structure, which DFT may not use (28 atoms): 11 s on 4 vCPUs (AMD EPYC).", "The learned potential PET-OMat, screening and relaxations of candidate slabs, 4 runs: from 67 s (at most 96 atoms, 1 face) to 3.5 min (at most 200 atoms, 3 faces) on 16 vCPUs, summing to 9.3 min.", "r²SCAN+U relaxation in a fixed cell, 7 runs (spin-polarised, cell with vacuum): from 50 s (56 atoms, 6 k-points, 6 steps) to 8.1 min (84 atoms, 49 k-points, 5 steps) on 16 vCPUs (AMD EPYC), summing to 24 min.", "r²SCAN+U single point, 13 runs (spin-polarised): from 24 s (28 atoms, 54 k-points) to 10 min (84 atoms, 100 k-points, cell with vacuum) on 16 vCPUs (AMD EPYC), summing to 37 min.", "r²SCAN+U single point, 2 runs (28 atoms, spin-polarised): 22 s (48 k-points) and 31 s (60 k-points) on 4 vCPUs (AMD EPYC).", "r²SCAN+U single point with band energies, 2 runs (spin-polarised, cell with vacuum): 3.6 min (84 atoms, 12 k-points, bands at 22 k-points) and 12 min (168 atoms, 6 k-points, bands at 17 k-points) on 16 vCPUs (AMD EPYC).", "r²SCAN+U single point with band energies (28 atoms, 32 k-points, bands at 1 k-point, spin-polarised): 15 s on 4 vCPUs (AMD EPYC).", "HSE06 single point, 4 runs (spin-polarised): from 49 s (28 atoms, 32 k-points) to 11 min (56 atoms, 16 k-points, cell with vacuum) on 16 vCPUs (AMD EPYC), summing to 23 min.", "Together these used 29 vCPU-hours.", "These runs were for 4 cuts of its faces together."]}}